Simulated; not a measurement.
{"formula": "W3Mo", "space_group": "Fm-3m", "property": "optical response and colour of a metal", "method": {"name": "r²SCAN", "program": "dft", "known_error": "In our tests on 21 metals, its reflectance near 633 nm missed the measured one by 4 percentage points in the median, but by 19 to 28 in copper, TiN and AuAl₂, and in an earlier test by 38 in VN."}, "notes": ["The spectrum is that of independent particles, without local fields or spin–orbit coupling. The free electrons' damping isn't calculated, but taken as 0.1 eV. The transitions between bands are smeared by 0.1 eV, and their lifetimes, which would smooth peaks and dips, are left out.", "A reflectance is a flat surface's at normal incidence, and the colour is that of its mirror reflection in daylight. They and ε are means over polarisations. The film is free-standing and has that mean ε, and the sunlight is AM1.5G. The sphere is far smaller than the wavelength, and a value for a range is a mean over photon energy.", "The lowest plasmon is taken as the first energy at which ε₁ rises through zero with an ε₂ under 2, or under 5 if that zero is sharp. The strongest peak of energy loss can lie far higher. Over 8 eV ε₁ often grazes zero, so the plasmon can be many eV wide, and another zero could have counted. Its energy hasn't been tested against measurement."], "values": {"unscreened_plasma_energy_of_free_electrons_eV": 7.23, "lowest_plasmon_eV": 15.73, "interband_onset_eV": null, "reflectance_percent": {"450 nm": 53, "550 nm": 55, "633 nm": 56, "650 nm": 56}, "permittivity_at_633_nm": {"ε1": 3.3, "ε2": 26}, "interband_ε2": {"0.5 eV": 28, "0.75 eV": 32, "1 eV": 24, "1.25 eV": 19, "1.5 eV": 21, "2 eV": 25, "3 eV": 22, "5 eV": 24}, "colour_CIELAB": {"L*": 79, "a*": 0, "b*": 2, "C*": 2}, "sunlight_absorbed_by_an_opaque_piece_percent": 37, "daylight_through_a_10_nm_film_percent": 17, "absorption_of_a_small_sphere_in_water_um2_per_um3": {"400 to 700 nm": 10, "700 to 1350 nm": 5.1}, "mean_interband_ε2_from_800_to_2500_nm": 24}, "structure": {"cell": {"a": 6.329}, "sites": [["W", "4a", 0, 0, 0], ["W", "8c", 0.25, 0.25, 0.25], ["Mo", "4b", 0.5, 0.5, 0.5]], "relaxed_in": "r²SCAN", "starting_structure": "a calculated one from the Open Quantum Materials Database"}, "ground_state": {"method": "r²SCAN", "program": "dft", "energy_above_hull_meV_per_atom": 2, "magnetic_order": "none"}, "notes_on_the_results": {"notes": ["The mean ε₁ first rises through zero at 1.48 eV, but with an ε₂ of 22 that is too damped to count as a plasmon. The lowest zero that is sharp, or has little loss, is the plasmon at 15.73 eV.", "Up to 8 eV, the mean ε₂ of the transitions between bands has local peaks of 26 at 1.9 eV and 28 at 5.3 eV. It is already over 1 at 0.3 eV, the lowest energy that is looked at, so no onset is given. A clear window, in which it stays under 1 just above the plasmon, is looked for only where the plasmon lies under 5 eV.", "The absorption of a small sphere of it in water has no strong, clear peak between 0.5 and 5 eV, but rises to 21 μm² per μm³ by 5 eV. The sphere's plasmon needs ε₁ near −3.5 and a small ε₂."]}, "run_times": {"this_property": ["r²SCAN single point with independent-particle optics (4 atoms, 1,024 k-points, 40 empty bands): 53 s on 4 vCPUs (AMD EPYC)."]}}